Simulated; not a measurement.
{"formula": "Cs5TlI6", "space_group": "C2/m", "property": "relaxed structure and formation energy", "method": {"name": "r²SCAN+rVV10", "program": "our DFT code"}, "notes": ["A learned potential took the relaxation's first steps, and DFT finished it. No distortion of lower symmetry was looked for, except any that an order of spins or orbitals brings, so the crystal may be unstable against one.", "The values with spin–orbit coupling rest on a further run, with no atom moved. All the others leave it out. In our tests on six compounds, our DFT code and VASP differed by 0.01 eV per atom on average in the coupling's effect on the formation energy.", "The hull is built from a list of measured and predicted phases of these elements, in the same method. Most of those were relaxed by a learned potential and then loosely by DFT, which in a few left the potential's cell as it was.", "Without spin–orbit coupling, which lowers free atoms of Tl, Pb, Bi and Po, the cohesive energy is too high.", "A label such as Cs1 counts that element's sites, in the structure's order.", "The formation energy is relative to bcc Cs, hcp Tl and solid I₂.", "Our list of phases has no other structure of this formula, so none was compared.", "Without spin–orbit coupling, the gap in r²SCAN+rVV10 of a halide of Tl or Pb is typically about 10% too narrow.", "With spin–orbit coupling a gap in r²SCAN+rVV10 is usually too narrow, so it needn't be nearer the real one than the gap without."], "values": {"formation_energy_eV_per_atom": -1.576, "energy_above_hull_meV_per_atom": 47, "cohesive_energy_eV_per_atom": 2.82, "band_gap_eV": 4.36, "gap_is_direct": true, "least_direct_gap_eV": 4.36, "density_g_per_cm3": 4.2, "volume_Å3_per_atom": 53.76, "magnetic_order": "none", "formation_energy_with_spin_orbit_eV_per_atom": -1.551, "band_gap_with_spin_orbit_eV": 3.81, "least_direct_gap_with_spin_orbit_eV": 3.81, "dimensions_of_bonding": 3, "is_polar": false, "nearest_neighbours_Å": {"Tl–I": 3.58, "Cs–I": 3.78}, "neighbours": {"Cs1": "6 I (4 at 3.78 and 2 at 3.95 Å) [CsI₆ octahedron, angles 84 to 96°]", "Cs2": "6 I (2 at 3.78, 2 at 3.80 and 2 at 3.90 Å) [CsI₆ octahedron, angles 84 to 94°]", "Cs3": "6 I (2 at 3.79 and 4 at 3.80 Å) [CsI₆ octahedron, angles 84 to 93°]", "Tl": "6 I (4 at 3.58 and 2 at 3.61 Å) [TlI₆ octahedron]", "I1": "1 Tl at 3.61 Å and 5 Cs (4 at 3.80 and 1 at 3.95 Å)", "I2": "1 Tl at 3.58 Å and 5 Cs at 3.78 to 3.90 Å"}, "lowest_mixture_of_other_formulas": [{"formula": "CsI", "space_group": "Pm-3m", "share_of_atoms": 0.833, "formation_energy_eV_per_atom": -1.802, "structure_is_from": "the Materials Project"}, {"formula": "TlI", "space_group": "Cmcm", "share_of_atoms": 0.167, "formation_energy_eV_per_atom": -0.724, "structure_is_from": "the Materials Project"}], "energy_above_that_mixture_meV_per_atom": 47}, "structure": {"cell": {"a": 9.25, "b": 16.014, "c": 9.242, "beta": 109.54}, "sites": [["Cs", "2a", 0, 0, 0], ["Cs", "4g", 0, 0.3279, 0], ["Cs", "4h", 0, 0.1648, 0.5], ["Tl", "2d", 0, 0.5, 0.5], ["I", "4i", 0.2666, 0, 0.7441], ["I", "8j", 0.2368, 0.3417, 0.738]], "relaxed_in": "r²SCAN+rVV10", "before_relaxation": {"source": "a calculated one from the Alexandria database", "space_group": "C2/m", "cell": {"a": 9.461, "b": 16.384, "c": 9.448, "beta": 109.53}, "sites": [["Cs", "2a", 0, 0, 0], ["Cs", "4g", 0, 0.3312, 0], ["Cs", "4h", 0, 0.1662, 0.5], ["Tl", "2d", 0, 0.5, 0.5], ["I", "4i", 0.2643, 0, 0.7401], ["I", "8j", 0.2387, 0.3414, 0.7405]]}}, "notes_on_the_results": {"notes": ["The relaxed crystal is itself among the listed phases, one from Alexandria.", "No moments survive from a start with parallel spins.", "The band gap is direct, at the zone-boundary point k = (0, 0, 0.5). Here k is in the reciprocal axes of the conventional cell."], "on_the_method": {"known_error": "On compounds with a large volume per atom in our tests, it missed measured formation enthalpies by 0.06 eV per atom and volumes by 1.7% on average. Its competing phases and elements may have used any of our builds. Put on one zero, their energies agreed within 0.13 meV per atom in nine of ten, but about one magnetic run in fifty ended in another state."}}, "run_times": {"relaxation_and_ground_state": ["The learned potential PET-MAD, first guess at the structure, which DFT may not use (12 atoms): 10 s on 4 vCPUs (AMD EPYC).", "Our DFT code, r²SCAN+rVV10 single point, 2 runs (12 atoms): 17 s (12 k-points) and 37 s (20 k-points, spin-polarised) on 4 vCPUs (Intel Xeon).", "Our DFT code, r²SCAN+rVV10 relaxation, 2 runs (12 atoms): 23 s (20 k-points, 5 steps) and 25 s (4×4×4 k-mesh, 2 steps) on 16 vCPUs (Intel Xeon).", "Our DFT code, r²SCAN+rVV10 single point with band energies, 2 runs (12 atoms, 20 k-points): 18 s (bands at 40 k-points) and 20 s (bands at 58 k-points) on 16 vCPUs (Intel Xeon).", "Our DFT code, r²SCAN+rVV10 single point with band energies (12 atoms, 20 k-points, bands at 10 k-points): 32 s on 4 vCPUs (Intel Xeon).", "Our DFT code, r²SCAN+rVV10+SOC single point with band energies, 2 runs (12 atoms, 12 k-points): 14 s (with a search for the band edges over many further k-points) and 22 s (bands at 10 k-points) on 16 vCPUs.", "Together these used 39 vCPU-minutes."]}}